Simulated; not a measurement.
{"formula": "Mg4MnPt15", "space_group": "P4/mmm", "property": "magnetic ground state among collinear orders", "method": {"name": "r²SCAN", "program": "dft", "known_error": "On metals of V to Ni other than oxides and halides in our tests, it told rightly whether a magnet has a net moment or is an antiferromagnet in 82 of 96, made strong magnets' net moments 14% too large on average, and gave moments to 13 of 22 that have no magnetic order. Its competing phases and elements may have used any of our builds. Put on one zero, their energies agreed within 0.13 meV per atom in nine of ten, but about one magnetic run in fifty ended in another state."}, "notes": ["The moments are spins alone, and a site's is that within a sphere whose radius is about 0.4 of its atom's shortest bond.", "A label such as Pt1 counts that element's sites, in the structure's order.", "The values with spin–orbit coupling rest on a further run, with no atom moved and the spins started along c. All the others leave it out.", "Plain r²SCAN's moments in the antiferromagnetic metals that we tested were about right where the measured ones are large, but 1 to 2 μB too high where those are about 2 μB or less. Plain r²SCAN also gives moments, small or large, to many metals that have no magnetic order."], "caution": "Some of these results are doubtful; see the notes after them.", "values": {"magnetic_order": "antiferromagnetic", "kind_of_order_is_decided_in_this_method": false, "net_moment_μB_per_formula_unit": 0.0, "site_moments_μB": {"Mn": [4.04, -4.04], "Pt1": [0.12, -0.12], "Pt5": [0.08, -0.08]}, "with_spin_orbit": {"sizes_of_spin_moments_μB": {"Mn": 4.03}}, "without_it_on_the_same_k_points": {"sizes_of_spin_moments_μB": {"Mn": 4.05}}, "list_of_orders": [{"order": "the ground state's order (spins opposed in none of the Mn–Mn pairs at 3.92 Å and all at 19.69 Å)", "energy_meV_per_magnetic_atom": -5.3}, {"order": "parallel spins", "energy_meV_per_magnetic_atom": 0}, {"order": "spins opposed in half of the Mn–Mn pairs at 3.92 Å and all at 19.69 Å", "energy_meV_per_magnetic_atom": 35}, {"order": "spins opposed in 1/4 of the Mn–Mn pairs at 3.92 Å and none at 19.69 Å", "energy_meV_per_magnetic_atom": 36}, {"order": "spins opposed in all of the Mn–Mn pairs at 3.92 Å and none at 19.69 Å", "energy_meV_per_magnetic_atom": 126}]}, "structure": {"cell": {"a": 3.923, "c": 19.632}, "sites": [["Mg", "2g", 0, 0, 0.1998], ["Mg", "2g", 0, 0, 0.3999], ["Mn", "1a", 0, 0, 0], ["Pt", "1c", 0.5, 0.5, 0], ["Pt", "2e", 0, 0.5, 0.5], ["Pt", "2h", 0.5, 0.5, 0.1993], ["Pt", "2h", 0.5, 0.5, 0.3997], ["Pt", "4i", 0, 0.5, 0.0988], ["Pt", "4i", 0, 0.5, 0.2997]], "relaxed_in": "r²SCAN", "starting_structure": "a calculated one from the Alexandria database"}, "ground_state": {"method": "r²SCAN", "program": "dft", "energy_above_hull_meV_per_atom": 0}, "notes_on_the_results": {"notes": ["By their coarse meshes of k-points, the list's energies can be several meV off.", "The magnetic order is undecided, since the lowest states are too close to rank with confidence. One of them has a net moment of 4.1 μB per formula unit, and the values are for another. Spins are parallel out to 19.62 Å, and opposed in all of the Mn–Mn pairs at 19.63 Å and in none at 20.00 Å. The spins form alternating (001) layers, 19.6 Å apart.", "This is the lowest state found from seven collinear starts. The list's distances and energies, per Mn, are from rougher runs with fewer k-points, on the structure relaxed from parallel spins. With the two compared states relaxed and with the full k-points, this state lies 1.0 meV per Mn below parallel spins. The list leaves out further states, from +44 up."]}}